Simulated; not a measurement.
{"formula": "CdGeAs2", "space_group": "I-42d", "property": "an insulator's quasiparticle gap, with spin–orbit coupling", "method": {"name": "G₀W₀ with spin–orbit coupling, starting from the crystal as relaxed in r²SCAN+rVV10", "program": "dft", "run_in": "G₀W₀ with spin–orbit coupling", "as_run": ["G₀W₀ from r²SCAN, by the DFT code, on the structure that r²SCAN+rVV10 relaxed in the DFT code, with the screening's full dependence on frequency and without phonons. Each band edge is then moved as spin–orbit coupling moves it in r²SCAN."], "by_quantity": ["band gap, least direct gap: G₀W₀ from r²SCAN, plus r²SCAN's shift by spin–orbit coupling"], "in_general": "One step of many-body perturbation theory corrects the band edges, usually r²SCAN's. With elements beyond Ni, each then moves as spin–orbit coupling moves it in r²SCAN. Excitons and phonons are left out. On 23 heavy-atom crystals it missed measured gaps by 0.2 eV on average and 0.9 at worst, mostly too wide. Beyond those, CsF's was 0.8 too narrow. Copper's filled d levels make gaps about 1 eV too narrow, probably partly because our basis is incomplete. The DFT code calculates the quasiparticle levels, and r²SCAN's with and without the coupling. Our own scripts extrapolate the first in plane waves and k-points, interpolate them onto the crystal's denser bands, and add the coupling's effect.", "caveats": ["No parameter was fitted to measurement, but r²SCAN is G₀W₀'s usual start here because it came nearest to measured gaps in tests, which may have included this crystal."]}, "notes": ["G₀W₀ from r²SCAN, by the DFT code, on the structure that r²SCAN+rVV10 relaxed in the DFT code, with the screening's full dependence on frequency and without phonons. Each band edge is then moved as spin–orbit coupling moves it in r²SCAN."], "caution": "Some of these results are doubtful; see the notes after them.", "structure": {"cell": {"a": 5.956, "c": 11.243}, "sites": [["Cd", "4a", 0, 0, 0], ["Ge", "4b", 0, 0, 0.5], ["As", "8d", 0.2784, 0.25, 0.125]], "relaxed_in": "r²SCAN+rVV10", "starting_structure": "a calculated one from the Materials Project"}, "values": {"band_gap_by_G₀W₀_plus_r²SCAN's_shift_by_spin–orbit_coupling_in_eV": 0.37, "least_direct_gap_by_G₀W₀_plus_r²SCAN's_shift_by_spin–orbit_coupling_in_eV": 0.37, "excess_of_the_least_direct_gap_over_the_band_gap_by_G₀W₀_plus_r²SCAN's_shift_by_spin–orbit_coupling_in_eV": 0}, "notes_on_the_results": {"notes": ["Band gap in G₀W₀, with spin–orbit coupling: 0.37 eV, direct, at Γ. Without the coupling the band gap is 0.42 eV. The steps and the error that follow are of that gap.", "In r²SCAN without rVV10, G₀W₀'s two edge states lie 0.18 eV apart. With bare exact exchange in place of r²SCAN's exchange and correlation they would lie 4.8 eV apart, so screening takes back 4.4 eV. The quasiparticles' weights Z are 0.73 at the top and 0.74 at the bottom.", "Convergence: 75 k-points, with the screening and the empty bands cut off at 100 eV, give an unconverged 0.50 eV. Extrapolating the mesh, from 32 and 75 points, changes that by +0.02 eV. Extrapolating the basis, by runs with harder PAW files and cutoffs of up to 260 eV on a coarser mesh, and by a remainder that is fitted to higher cutoffs in small cells, changes it by −0.10 eV. The numerical error is about ±0.06 eV, mostly from the basis.", "So narrow a gap in r²SCAN screens too strongly, and one step of GW from it is unreliable. With the coupling, r²SCAN's least direct gap is 0.13 eV. Its bands are taken not to be inverted, since the states on the gap's two sides don't exchange their weights on the elements."], "on_the_method": {"caveats": ["So narrow a gap in r²SCAN screens too strongly, and one step of GW from it is unreliable.", "The numerical error is about ±0.06 eV, mostly from the basis."], "uncertainty_of_the_calculation": {"band gap": "0.06 eV"}}}, "run_times": {"this_calculation": ["G₀W₀@r²SCAN quasiparticle energies with their ground state, 5 runs (8 atoms): from 34 s (4 k-points, 517 bands, 100 eV screening cutoff) to 13 min (4 k-points, 1,963 bands, 260 eV screening cutoff) on 4 vCPUs (AMD EPYC), summing to 22 min.", "G₀W₀@r²SCAN quasiparticle energies with their ground state (8 atoms, 75 k-points, 517 bands, 100 eV screening cutoff): 12 min on 16 vCPUs (Intel Xeon).", "r²SCAN+rVV10 single point with band energies, 2 runs (8 atoms, 147 k-points): 14 s (bands at 11 k-points) and 14 s (bands at 1 k-point) on 4 vCPUs (AMD EPYC).", "r²SCAN single point, 2 runs (8 atoms): 9 s (75 k-points) and 12 s (200 k-points) on 4 vCPUs (AMD EPYC).", "r²SCAN single point with band energies, 5 runs (8 atoms): from 6 s (75 k-points, bands at 6 k-points) to 40 s (147 k-points, bands at 70 k-points) on 4 vCPUs, summing to 79 s.", "r²SCAN+SOC single point with band energies (8 atoms, 75 k-points, with a search for the band edges over many further k-points): 45 s on 16 vCPUs (AMD EPYC).", "r²SCAN+SOC single point with band energies (8 atoms, 75 k-points, bands at 6 k-points): 37 s on 4 vCPUs (AMD EPYC).", "Together these used 5.0 vCPU-hours."]}}